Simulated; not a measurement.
{"formula": "K2PtC2", "space_group": "P-3m1", "property": "elastic stiffness", "method": {"name": "r²SCAN, from the stresses under strains of about 1% with the atoms relaxed, at 0 K", "program": "dft", "known_error": "In our tests of r²SCAN on semiconductors and insulators without moments, the bulk modulus was typically 6% from the measured one (167 crystals), and the shear modulus 4%, mostly too high (57)."}, "notes": ["The constants are the independent ones, in Voigt's notation, with x along a and y in the plane of a and b.", "The first three moduli are a polycrystal's, as Hill's means of Reuss's and Voigt's bounds, and they give the sound speeds and the Debye temperature. The hydrostatic bulk modulus is a single crystal's, in the limit of zero pressure. The minimum conductivity is Cahill's estimate of what vibrations alone would carry in the same solid fully disordered, at high temperature, and isn't the crystal's.", "An elastically stable crystal can still have unstable vibrations.", "The values leave out spin–orbit coupling.", "The remaining notes are on the crystal's structure and ground state.", "In an intermetallic compound, boride, carbide or silicide of a transition metal, the gap in r²SCAN can be too wide as well as too narrow.", "With spin–orbit coupling a gap in r²SCAN is usually too narrow, so it needn't be nearer the real one than the gap without."], "caution": "Some of these results are doubtful; see the notes after them.", "values": {"bulk_modulus_GPa": 43.4, "shear_modulus_GPa": 19.7, "young_modulus_GPa": 51.4, "poisson_ratio": 0.3, "elastically_stable": true, "elastic_constants_GPa": {"C11": 42.1, "C12": 19.3, "C13": 10.0, "C33": 352, "C44": 6.2, "C14": -3.4}, "density_g_per_cm3": 4.16, "hydrostatic_bulk_modulus_GPa": 29.6, "bulk_modulus_bounds_GPa": [29.6, 57.3], "shear_modulus_bounds_GPa": [8.2, 31.3], "universal_anisotropy_index": 15, "bulk_over_shear_modulus": 2.2, "young_moduli_along_x_y_z_GPa": [29.0, 29.0, 349], "linear_compressibilities_along_x_y_z_per_TPa": [16.0, 16.0, 1.93], "longitudinal_sound_speed_km_per_s": 4.09, "transverse_sound_speed_km_per_s": 2.18, "mean_sound_speed_km_per_s": 2.43, "debye_temperature_K": 252, "minimum_lattice_thermal_conductivity_W_per_m_K": 0.57}, "structure": {"cell": {"a": 5.131, "c": 5.202}, "sites": [["K", "2d", "1/3", "2/3", 0.2783], ["Pt", "1a", 0, 0, 0], ["C", "2c", 0, 0, 0.3783]], "relaxed_in": "r²SCAN", "starting_structure": "a calculated one from the Materials Project"}, "ground_state": {"method": "r²SCAN", "program": "dft", "energy_above_hull_meV_per_atom": 0, "magnetic_order": "none"}, "notes_on_the_results": {"notes": ["The crystal is so anisotropic that its polycrystal's moduli are only a rough guide."]}, "run_times": {"this_property": ["r²SCAN relaxation in a fixed cell for the elastic constants, 4 runs (5 atoms, 180 k-points): from 22 s to 45 s (both of those: 5 steps) on 4 vCPUs, summing to 2.4 min."]}}